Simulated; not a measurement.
{"material": "amorphous Pr₀.₇Ta₀.₃O₁.₈ on GaN", "family": "amorphous insulators on GaN and silicon carbide", "design": {"channel": "GaN", "host": "Pr", "guest": "Ta", "share": 0.3, "nitrogen": 0}, "what": "one cell of amorphous Pr₀.₇Ta₀.₃O₁.₈", "formula": "Pr24Ta10O61", "method": "Quenched from the melt with the learned potential PET-MAD, which also gave the vibrations, and relaxed with its cell in r²SCAN (our DFT code). The gap with vibrations is from one snapshot, so its difference from the gap at rest is noisy. A gap is at Γ. It passes over one filled level for every 20 anions, and up to as many empty ones that are spread over fewer than ten atoms. The optical permittivity is from r²SCAN in VASP.", "check_against_measurements": {"summary": "Barriers for holes were compared with 18 photoemission values from three groups, mostly of simple oxides on GaN. A change of insulator within one group's values was 0.63 eV off, against 1.03 eV for predicting no change, but among the metal oxides alone it was hardly better than predicting no change. Barriers for electrons failed the same check (1.6 eV off, no better than no change), and oxynitrides, the interface's own dipole and the other properties are unchecked.", "properties": {"barrier for holes": {"bar": "missed, with an error in a change of 0.63 eV, where 0.5 was allowed and predicting no change gives 1.03", "least_change_taken_as_resolved": "0.65 eV"}}, "failed": {"barrier for electrons": "an error in a change of 1.63 eV, against a bar of 0.50 and 1.60 for predicting no change"}}, "known_limit": "Against 12 measured cases on GaN and SiC, ten of this method's conduction edges were within about 0.8 eV, as often high as low. MgO's was about 3 eV too low, and that of an oxide of Al and Ti 1.5 eV too high. So a change in the barrier for electrons between insulators was no better than predicting none. Where our DFT code holds a lanthanide's 4f shell in the core, it uses pslibrary's PAW files with an added f projector. That projector was set by agreement with VASP, so a repeat in VASP isn't wholly independent.", "caveats": ["The learned potential treated Pr as La. DFT has Pr with its 4f shell in the core, so the edges leave out any 4f levels.", "By our own rule, a cell is partly crystallised if its cations' strongest Bragg peak is over half a perfect crystal's. Glassy ones have 0.15 to 0.4 of it, and some lie between.", "The hybrid's gaps of these glasses can miss those of real films by about 2 eV either way. Silica's is 9.9 eV against a measured 8.9 (Afanas'ev and Stesmans, 2000), and MgO's barriers on GaN are 2.3 eV for holes and 0.1 for electrons, against a measured 1.2 and 2.8 (Supardan and colleagues, 2019)."], "quench_ps": 14.1, "partly_crystallised": false, "density_g_cm3": 6.987, "optical_permittivity_zz": 4.097, "gap_ev": {"r2scan": 4.06, "hse06": 5.085, "dielectric_dependent_pbe0": 5.79, "dielectric_dependent_pbe0_with_vibrations": 5.431}, "cations": {"Pr": {"anions_around": 7.167, "median_bond_angstrom": 2.489}, "Ta": {"anions_around": 5.7, "median_bond_angstrom": 1.949}}, "largest_force_left_ev_angstrom": 0.049, "structure_from_learned_potential": {"lattice_angstrom": [[11.542, 0.0, 0.0], [0.0, 11.542, 0.0], [0.0, 0.0, 11.542]], "sites_fractional": [["O", 0.1417, 0.1719, 0.1553], ["O", 0.8819, 0.105, 0.1375], ["O", 0.6936, 0.4399, 0.9958], ["Pr", 0.2007, 0.309, 0.9677], ["Pr", 0.6974, 0.8184, 0.4638], ["O", 0.5942, 0.182, 0.6765], ["Ta", 0.249, 0.4303, 0.5656], ["O", 0.1254, 0.3329, 0.5288], ["Pr", 0.4017, 0.6614, 0.4931], ["Ta", 0.1896, 0.9597, 0.3807], ["Pr", 0.5178, 0.8864, 0.7336], ["Pr", 0.2204, 0.1636, 0.6873], ["O", 0.4617, 0.408, 0.198], ["O", 0.7213, 0.7344, 0.9565], ["Pr", 0.9176, 0.9024, 0.1784], ["O", 0.8328, 0.0293, 0.7116], ["Ta", 0.3991, 0.869, 0.2743], ["O", 0.9582, 0.345, 0.1377], ["O", 0.8079, 0.5677, 0.8277], ["O", 0.8078, 0.9666, 0.3631], ["O", 0.0478, 0.0005, 0.3092], ["Ta", 0.7573, 0.1775, 0.6956], ["Pr", 0.3701, 0.5642, 0.814], ["O", 0.5156, 0.627, 0.9993], ["O", 0.7172, 0.9481, 0.1341], ["Pr", 0.3531, 0.5661, 0.1392], ["O", 0.1985, 0.5856, 0.5616], ["O", 0.7768, 0.4402, 0.3418], ["O", 0.3508, 0.9988, 0.6797], ["O", 0.2197, 0.0885, 0.4767], ["O", 0.0275, 0.8141, 0.7982], ["Pr", 0.9408, 0.0104, 0.5184], ["Pr", 0.9158, 0.3566, 0.4965], ["Ta", 0.821, 0.5764, 0.2548], ["Ta", 0.4994, 0.3329, 0.6581], ["O", 0.3321, 0.041, 0.2876], ["Pr", 0.3255, 0.2604, 0.2757], ["O", 0.2283, 0.8543, 0.2505], ["O", 0.4774, 0.3351, 0.8156], ["Ta", 0.7183, 0.0489, 0.9886], ["Pr", 0.082, 0.7143, 0.9613], ["Pr", 0.6002, 0.787, 0.1044], ["Pr", 0.2055, 0.8482, 0.6943], ["O", 0.3376, 0.4417, 0.4188], ["O", 0.9034, 0.5452, 0.5587], ["O", 0.6267, 0.3849, 0.5667], ["O", 0.8488, 0.9499, 0.9536], ["O", 0.5499, 0.9297, 0.3164], ["O", 0.0235, 0.2483, 0.8867], ["O", 0.5832, 0.9506, 0.5618], ["O", 0.9953, 0.5203, 0.3136], ["O", 0.0817, 0.0281, 0.6827], ["O", 0.4356, 0.7082, 0.2789], ["Pr", 0.2592, 0.0136, 0.0685], ["Pr", 0.829, 0.8201, 0.7784], ["O", 0.5975, 0.6219, 0.4685], ["O", 0.4207, 0.4823, 0.6241], ["Ta", 0.6649, 0.5812, 0.9209], ["O", 0.3786, 0.2563, 0.5796], ["O", 0.9644, 0.2153, 0.359], ["O", 0.24, 0.3919, 0.7306], ["O", 0.1971, 0.4066, 0.1801], ["O", 0.807, 0.1759, 0.5383], ["O", 0.2469, 0.7207, 0.8703], ["O", 0.4177, 0.8841, 0.109], ["O", 0.8293, 0.3241, 0.7107], ["O", 0.358, 0.2091, 0.0818], ["O", 0.8602, 0.7192, 0.325], ["O", 0.5786, 0.5524, 0.7876], ["O", 0.39, 0.7403, 0.6737], ["O", 0.6431, 0.1614, 0.0893], ["O", 0.2131, 0.1038, 0.8936], ["O", 0.3483, 0.8717, 0.4425], ["O", 0.6721, 0.7597, 0.6724], ["Pr", 0.5178, 0.3135, 0.0199], ["Pr", 0.0092, 0.0484, 0.8742], ["O", 0.0655, 0.4852, 0.9863], ["O", 0.9025, 0.5817, 0.1138], ["O", 0.8816, 0.8185, 0.5607], ["Pr", 0.0121, 0.6766, 0.4719], ["O", 0.1492, 0.6358, 0.1485], ["Pr", 0.5739, 0.4315, 0.3646], ["Pr", 0.6796, 0.0965, 0.2811], ["Ta", 0.0632, 0.4986, 0.1577], ["Pr", 0.7161, 0.5595, 0.634], ["O", 0.5255, 0.2172, 0.3585], ["O", 0.6037, 0.9697, 0.9127], ["O", 0.1188, 0.8599, 0.4932], ["O", 0.3432, 0.4528, 0.9794], ["Pr", 0.4435, 0.0656, 0.4912], ["O", 0.6722, 0.6152, 0.2104], ["O", 0.0767, 0.9136, 0.0401], ["Ta", 0.9916, 0.2021, 0.2037], ["Pr", 0.8851, 0.3818, 0.9141], ["O", 0.7658, 0.1719, 0.8801]]}, "structure_after_r2scan": {"lattice_angstrom": [[11.881, 0.112, -0.048], [0.112, 10.982, 0.235], [-0.048, 0.235, 11.24]], "sites_fractional": [["O", 0.1474, 0.1689, 0.1387], ["O", 0.8845, 0.0895, 0.1319], ["O", 0.6759, 0.4525, 0.9792], ["Pr", 0.1981, 0.3312, 0.9514], ["Pr", 0.6995, 0.8256, 0.4739], ["O", 0.6008, 0.1977, 0.7204], ["Ta", 0.2462, 0.4554, 0.5694], ["O", 0.1418, 0.3409, 0.5191], ["Pr", 0.4188, 0.6731, 0.4984], ["Ta", 0.1995, 0.9484, 0.3657], ["Pr", 0.5063, 0.8782, 0.7659], ["Pr", 0.2237, 0.176, 0.6738], ["O", 0.4368, 0.4202, 0.1863], ["O", 0.746, 0.7138, 0.969], ["Pr", 0.9192, 0.8759, 0.1684], ["O", 0.8456, 0.0214, 0.7133], ["Ta", 0.418, 0.8797, 0.263], ["O", 0.9595, 0.3226, 0.1466], ["O", 0.8173, 0.5585, 0.81], ["O", 0.8169, 0.9604, 0.3616], ["O", 0.0602, 0.9855, 0.2802], ["Ta", 0.7599, 0.1744, 0.6972], ["Pr", 0.3851, 0.5776, 0.8279], ["O", 0.5274, 0.6801, 0.9258], ["O", 0.7182, 0.93, 0.1382], ["Pr", 0.3024, 0.5849, 0.1992], ["O", 0.1858, 0.6125, 0.5597], ["O", 0.7626, 0.4188, 0.3761], ["O", 0.3543, 0.0079, 0.679], ["O", 0.2324, 0.0924, 0.4447], ["O", 0.0436, 0.7822, 0.7901], ["Pr", 0.9426, 0.0069, 0.5176], ["Pr", 0.9334, 0.3446, 0.4945], ["Ta", 0.8042, 0.5518, 0.2701], ["Ta", 0.5002, 0.3451, 0.6854], ["O", 0.3262, 0.032, 0.2533], ["Pr", 0.3142, 0.2513, 0.258], ["O", 0.2541, 0.8206, 0.2503], ["O", 0.4297, 0.3468, 0.844], ["Ta", 0.7347, 0.0393, 0.9927], ["Pr", 0.1274, 0.7199, 0.9651], ["Pr", 0.6067, 0.7598, 0.101], ["Pr", 0.2088, 0.8547, 0.6877], ["O", 0.3373, 0.4907, 0.4115], ["O", 0.9138, 0.5353, 0.5644], ["O", 0.6015, 0.3805, 0.5591], ["O", 0.8617, 0.932, 0.9572], ["O", 0.5547, 0.9405, 0.3345], ["O", 0.0248, 0.2637, 0.8865], ["O", 0.5871, 0.9456, 0.5902], ["O", 0.9716, 0.4969, 0.328], ["O", 0.0818, 0.0377, 0.6727], ["O", 0.4563, 0.7081, 0.2729], ["Pr", 0.2672, 0.0044, 0.0336], ["Pr", 0.8479, 0.8001, 0.7852], ["O", 0.6081, 0.6361, 0.4721], ["O", 0.4016, 0.4938, 0.6321], ["Ta", 0.671, 0.5945, 0.8782], ["O", 0.391, 0.2646, 0.5907], ["O", 0.9811, 0.1875, 0.3682], ["O", 0.2225, 0.4054, 0.734], ["O", 0.1786, 0.4116, 0.1958], ["O", 0.7955, 0.1701, 0.5319], ["O", 0.2762, 0.8259, 0.8894], ["O", 0.4476, 0.897, 0.0997], ["O", 0.8307, 0.3244, 0.6996], ["O", 0.3539, 0.2151, 0.0649], ["O", 0.8411, 0.7096, 0.319], ["O", 0.5822, 0.4911, 0.7637], ["O", 0.3839, 0.7385, 0.6852], ["O", 0.6568, 0.1655, 0.084], ["O", 0.2097, 0.1257, 0.8753], ["O", 0.354, 0.8778, 0.4418], ["O", 0.6683, 0.7201, 0.7237], ["Pr", 0.5204, 0.3152, 0.0296], ["Pr", 0.0088, 0.0592, 0.8693], ["O", 0.047, 0.4956, 0.9913], ["O", 0.8695, 0.5378, 0.1214], ["O", 0.8764, 0.8062, 0.5678], ["Pr", 0.0044, 0.6747, 0.465], ["O", 0.0888, 0.6526, 0.1762], ["Pr", 0.5546, 0.4328, 0.358], ["Pr", 0.687, 0.0985, 0.2813], ["Ta", 0.0366, 0.4902, 0.1618], ["Pr", 0.7269, 0.5305, 0.6154], ["O", 0.5211, 0.216, 0.3434], ["O", 0.6256, 0.9685, 0.9067], ["O", 0.1162, 0.8618, 0.485], ["O", 0.2769, 0.5565, 0.9958], ["Pr", 0.4496, 0.0664, 0.5], ["O", 0.6555, 0.5766, 0.2176], ["O", 0.0823, 0.9177, 0.0327], ["Ta", 0.0048, 0.1663, 0.2068], ["Pr", 0.8763, 0.3831, 0.9294], ["O", 0.7943, 0.1687, 0.8831]]}, "run_times": ["r²SCAN and HSE06 on the channel's crystal in our DFT code (4 atoms): 11 s on 16 vCPUs (Intel Xeon).", "melt, quench and vibrations of the glass with PET-MAD, 6 runs (95 atoms): 2,023 to 2,176 s each on 4 vCPUs (AMD EPYC).", "r²SCAN relaxation of the glass in our DFT code, 6 runs (95 atoms): 211 to 457 s each on 16 vCPUs (Intel Xeon).", "levels of the glass in our DFT code, once with HSE06 and twice with dielectric-dependent PBE0, 6 runs (95 atoms): 240 to 368 s each on 16 vCPUs (AMD EPYC, Intel Xeon).", "melt and quench of the insulator on the channel with PET-MAD, 10 runs (278 atoms): 973 to 2,701 s each on 16 vCPUs (AMD EPYC).", "r²SCAN relaxation of the stack in our DFT code, 10 runs (368 atoms): 512 to 1,136 s each on 16 vCPUs (Intel Xeon)."]}